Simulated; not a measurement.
{"formula": "BaMgGa2Si", "space_group": "Imm2", "property": "orbital make-up of the electronic states", "method": {"name": "r²SCAN, with Löwdin's projections of the states", "program": "our DFT code", "known_error": "In our tests on 61 crystals, our DFT code and VASP agreed within 0.05 eV on a centre and 1 point on a share nine times in ten, but another choice of orbitals often changes a share by 10 to 60% of itself, and typically moves a centre by 0.1 eV, or by 0.3 for an early metal's d and 0.7 for a metal's p."}, "notes": ["Our DFT code projects the states on free atoms' orbitals, made orthogonal by Löwdin's method, and our own script averages over energy, so counts and shares are approximate.", "A shell's centre is the mean energy of the middle 80% of its filled states, over all its element's atoms, and its marks are the means around their 10% and 90% points. Its count includes its share of the bonds, so a formally empty shell has one too.", "Energies are from the Fermi level, and states are counted down to −17 eV. A shell may have gaps between its marks, so its centre is a mean and needn't be a level. Weight in a distant band can pull a mark far out, and the centre too.", "Densities of states are of both spins, and are converged to about 5%, except beside narrow peaks and in dips. Those at the Fermi level are averaged over about 0.1 eV, so beside a steep edge they take in its tail.", "The rest of the states lies in shells that aren't named, such as most elements' outer s, or in no orbital, as between the atoms. Most metals' empty p shells aren't projected on, so their neighbours' counts and shares take in part of that weight.", "The empty d shell of Ba is projected on for the shares, and not for the counts.", "The d shell of Ba is wide enough to take in part of the neighbours' states, so its weight at the Fermi level can be too high.", "These states are calculated without spin–orbit coupling, which would split Ba 5p."], "structure": {"cell": {"a": 4.589, "b": 4.603, "c": 10.892}, "sites": [["Ba", "2a", 0, 0, 0], ["Mg", "2b", 0, 0.5, 0.2458], ["Ga", "2a", 0, 0, 0.381], ["Ga", "2b", 0, 0.5, 0.7494], ["Si", "2a", 0, 0, 0.6112]], "relaxed_in": "r²SCAN", "starting_structure": "a calculated one from the Alexandria database"}, "values": {"filled_shells": {"Ba 5p": {"electrons_per_atom": 5.9, "centre_eV": -13.79, "lower_mark_eV": -13.9, "upper_mark_eV": -12.7}, "Ga 4s": {"electrons_per_atom": 1.2, "centre_eV": -6.65, "lower_mark_eV": -9.2, "upper_mark_eV": -2.8}, "Ga 4p": {"electrons_per_atom": 2.6, "centre_eV": -3.03, "lower_mark_eV": -8.3, "upper_mark_eV": -0.7}, "Si 3p": {"electrons_per_atom": 3.4, "centre_eV": -2.75, "lower_mark_eV": -6.4, "upper_mark_eV": -1.0}}, "states_at_the_fermi_level_per_eV_per_atom": 0.2, "mean_states_per_eV_per_atom_in_ranges_from_the_fermi_level": {"−1.5 to 0 eV": 0.39, "−0.3 to 0 eV": 0.25, "0 to 0.3 eV": 0.19, "0 to 1.5 eV": 0.37}, "shares_at_the_fermi_level_percent": {"Ga 4p": 41, "Si 3p": 18, "Ba 5d": 18, "Ga 4s": 8, "the rest": 14}, "states_at_the_fermi_level_per_eV_per_atom_of_its_element": {"Ba 5d": 0.18, "Ga 4s": 0.043, "Ga 4p": 0.21, "Si 3p": 0.19}}, "ground_state": {"method": "r²SCAN", "program": "our DFT code", "energy_above_hull_meV_per_atom": 56, "magnetic_order": "none"}, "notes_on_the_results": {"notes": ["Within 1.5 eV of the Fermi level the density of states, per eV and atom and averaged over about 0.1 eV, is highest (0.64) at −1.40 eV. It stays above half of that from −1.63 to −0.63 eV, which reaches beyond those 1.5 eV. Within 1.5 eV of the Fermi level it is lowest (0.17) at +0.10 eV."]}, "run_times": {"this_property": ["Our DFT code, r²SCAN single point with density of states, 2 runs (5 atoms, 9×9×9 k-mesh, 16×16×16 k-mesh for the density of states): 23 to 30 s each on 16 vCPUs (AMD EPYC).", "Of these, the runs added for the analysis of the shells (methods run: r²SCAN) used 6.1 vCPU-minutes.", "Of these, the runs added for the analysis of the Fermi level (methods run: r²SCAN) used 8.0 vCPU-minutes.", "A calculation may also rest on runs that weren't added for it."]}}